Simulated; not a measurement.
{"subject": "Segregation of Si to the coincidence interface of Rh(111) with Si-terminated 3C-SiC(111)", "series": ["Guests at the coincidence interface of Rh(111) with Si-terminated 3C-SiC(111), in which the guest changes", "Si at the interfaces of Rh (fcc), in which the other material or the faces that meet changes"], "method": "Plane-wave PAW r²SCAN, at a cutoff of 450 eV, with no spin–orbit coupling, zero-point energy or entropy. The periodic cell has 156 sites and one guest for every 0.75 nm² of the interface, 9.3 Å from its images. Its size is fixed, and its second interface, whose atoms are held, is 15.2 Å away across the Rh. The learned potential PET-MAD proposed forms at the interface from 49 starts. r²SCAN relaxed 5 of those forms, mostly the likeliest to be lowest. The perfect crystal, in a cell of 108 sites, was searched likewise. The starts had the guest both on sites and in holes, and an atom that it replaces goes to the perfect crystal. A guest beside a vacancy wasn't tried, and a large one may lie lower there. Nor was it tried on the sites of the SiC or inside that, where it may lie lower. Relaxations ran to 0.015 eV/Å, looser than the program's default, on 6 k-points with a Gaussian smearing of 0.25 eV. Each energy is a single point on 33 k-points, at a smearing of 0.15 eV, with a search for lower electronic states, extrapolated to no smearing. In those the program solves a few k-points and interpolates to the rest, which isn't its default, and the search's trials take a coarser mesh. The other cells' meshes are about as dense. The other methods are such single points on r²SCAN's lowest structures, scaled to their own volume of Rh: PBEsol (390 eV, lengths × 0.9943) and RPBE (390 eV, lengths × 1.0142). Neighbours are an element's atoms up to 1.25 times as far as its nearest. A segregation energy is a form's energy less that of the guest's lowest form in the perfect crystal, so a negative one means that the interface binds it. Whether the guest would dissolve or precipitate isn't tested.", "known_errors": "In our tests on 6 cases at interfaces, twice the area moved the lowest segregation energy by 0.04 eV on average (8% of the mean size, and at most 0.11 eV), and the change in the work of separation by 0.07 eV on average (8% of the mean size, and at most 0.18 eV). Harder searches on other potentials found a form over 0.05 eV lower, in the bulk or at the interface, in none of 20 random cases, and on the faces in 4 of 20. None of those tests had a compound wire or SiO2. ", "lab_check": "Too few measurements could be compared to pass or fail our segregation energies at interfaces. Against the only one, a loosely measured enthalpy at Al's interface with Al₂O₃, r²SCAN bound the guest too weakly, by 57% of the measured size.", "clean_interface": {"method": "r²SCAN", "surface_cells_of_wire_and_partner": [4, 3], "angle_between_their_shortest_lattice_vectors_deg": 30.0, "wire_strain_percent": 0, "partner_principal_strains_percent": [0.7, 0.7], "wire_thickness_A": 15.2, "partner_thickness_A": 10.2, "wire_atoms_in_a_full_layer": 12, "wire_atoms_added_at_the_interface": 0, "wires_outer_layers": [{"atoms": 12, "spacing_from_the_partners_first_layer_A": 2.18}], "pairs_across_the_interface": {"Rh-C": {"shortest_A": 2.6, "within_2.62_A": {"pairs_per_nm2": 4.0, "mean_A": 2.6}}, "Rh-Si": {"shortest_A": 2.37, "within_3.04_A": {"pairs_per_nm2": 24.0, "mean_A": 2.56}}}, "work_of_separation_J_m2": 4.39, "work_of_parting_one_layer_within_the_wire_J_m2": 3.78, "found_by": "learned potentials' searches over translations and the number of the wire's atoms, with the lowest forms relaxed in r²SCAN. The orientation and termination were chosen, and the interface was kept sharp."}, "in_the_perfect_crystal": [{"form": "in place of Rh", "r²SCAN": {"site_without_the_guest": {"neighbours": "12 Rh at a mean 2.69 Å", "Voronoi_volume_A3": 13.7}, "guest_to_neighbours_A": {"Rh": [2.66, 2.66, 2.66, 2.66, 2.66, 2.66, 2.66, 2.66, 2.66, 2.66, 2.66, 2.66]}, "guest_Voronoi_volume_A3": 13.3, "largest_move_of_the_host_A": 0.03, "guest_Bader_charge_e": 0.66, "guest_Hirshfeld_moment_muB": 0.0}, "PBEsol": {"guest_Hirshfeld_moment_muB": 0.0}, "RPBE": {"guest_Hirshfeld_moment_muB": 0.0}}], "at_the_interface": [{"form": "in place of Rh, 1.0 Å from the plane", "such_places_per_nm2": 4.0, "r²SCAN": {"site_without_the_guest": {"neighbours": "1 C at a mean 2.60 Å, 9 Rh at a mean 2.72 Å and 3 Si at a mean 2.76 Å", "Voronoi_volume_A3": 14.1}, "guest_off_that_site_A": 0.47, "guest_to_neighbours_A": {"Rh": [2.47, 2.47, 2.48, 2.53, 2.53, 2.53, 2.74, 2.74, 2.74], "C": [3.14], "Si": [3.15, 3.16, 3.16]}, "guest_Voronoi_volume_A3": 13.7, "largest_move_of_the_host_A": 0.17, "guest_Bader_charge_e": 0.76, "guest_Hirshfeld_moment_muB": 0.0, "segregation_energy_eV": -0.12}, "RPBE": {"guest_Hirshfeld_moment_muB": 0.0}}, {"form": "in place of Rh, 3.3 Å from the plane (the tightest site)", "such_places_per_nm2": 4.0, "r²SCAN": {"site_without_the_guest": {"neighbours": "12 Rh at a mean 2.68 Å", "Voronoi_volume_A3": 13.6}, "guest_to_neighbours_A": {"Rh": [2.63, 2.63, 2.64, 2.64, 2.65, 2.65, 2.65, 2.66, 2.66, 2.67, 2.67, 2.67]}, "guest_Voronoi_volume_A3": 13.2, "largest_move_of_the_host_A": 0.04, "guest_Bader_charge_e": 0.67, "guest_Hirshfeld_moment_muB": 0.0, "segregation_energy_eV": -0.07}}, {"form": "in place of Rh, 3.3 Å from the plane", "such_places_per_nm2": 11.99, "r²SCAN": {"site_without_the_guest": {"neighbours": "12 Rh at a mean 2.69 Å", "Voronoi_volume_A3": 13.8}, "guest_to_neighbours_A": {"Rh": [2.57, 2.58, 2.62, 2.62, 2.65, 2.68, 2.7, 2.7, 2.7, 2.7, 2.72, 2.72]}, "guest_Voronoi_volume_A3": 13.3, "largest_move_of_the_host_A": 0.06, "guest_Bader_charge_e": 0.67, "guest_Hirshfeld_moment_muB": 0.0, "segregation_energy_eV": -0.06}}, {"form": "in place of Rh, 1.1 Å from the plane (the roomiest site)", "such_places_per_nm2": 11.99, "r²SCAN": {"site_without_the_guest": {"neighbours": "1 Si at a mean 2.37 Å and 9 Rh at a mean 2.68 Å", "Voronoi_volume_A3": 14.1}, "guest_off_that_site_A": 0.31, "guest_to_neighbours_A": {"Rh": [2.42, 2.45, 2.45, 2.49, 2.61, 2.65, 2.65, 2.76, 2.81], "Si": [2.81, 3.41, 3.44]}, "guest_Voronoi_volume_A3": 13.7, "largest_move_of_the_host_A": 0.45, "guest_Bader_charge_e": 0.71, "guest_Hirshfeld_moment_muB": 0.0, "segregation_energy_eV": 0.16}}], "lowest_form": {"segregation_energy_eV": {"r²SCAN": -0.12, "RPBE": -0.11}, "agreement": "The methods agree on the sign. In r²SCAN and RPBE the interface binds the guest. They span 0.01 eV, or 8% of the largest."}, "cohesion": {"method": "The cell is parted between its two materials by 13 Å of vacuum, with a dipole correction, and relaxed. The change in the work of separation is the guest's energy on the faces less that in its lowest form at the interface (Rice and Wang's measure), so a positive one strengthens it and a negative one embrittles it. This is ideal brittle parting, with no plasticity, and it matters only as far as the guest gathers there. r²SCAN relaxed 4 of the potential's forms on the faces. The two materials stay joined at the cell's second interface.", "lab_check": "This sort missed its lab check, of the sign of a guest's effect on adhesion. With the guest in the lowest form that counted on either face, r²SCAN (in some cases r²SCAN+rVV10) had the right sign in 12 of 13 cases where it lowers a measured adhesion, and in 6 of 11 where it raises one (3 of 11 before we found values on oxides' faces unsound, and stopped counting them). With the guest kept on the wire's face those were 9 of 13 and 9 of 11. Most of the measurements are loose, and a bare face can be far more reactive than a real one.", "doubts": ["Some of these results are doubtful; see the notes after them."], "with_the_guest_on_the_face_of_the_wire": {"form": "in place of Rh, in the outermost plane of the face of Rh", "r²SCAN": {"site_without_the_guest": {"neighbours": "9 Rh at a mean 2.68 Å"}, "guest_to_neighbours_A": {"Rh": [2.53, 2.53, 2.53, 2.65, 2.65, 2.65, 2.65, 2.66, 2.66]}, "largest_move_of_the_host_A": 0.07, "guest_Bader_charge_e": 0.54, "guest_Hirshfeld_moment_muB": 0.01, "change_in_work_function_eV": -0.04, "segregation_energy_eV": -0.6}, "PBEsol": {"guest_Hirshfeld_moment_muB": 0.0}, "RPBE": {"guest_Hirshfeld_moment_muB": 0.0}, "change_in_work_of_separation_eV_per_guest": {"r²SCAN": -0.49, "RPBE": -0.42}, "at_this_coverage": {"r²SCAN": {"J_m2": -0.1, "percent_of_the_clean_work": -2.4}}, "agreement": "The methods agree on the sign. In r²SCAN and RPBE it lowers the work of separation of the interface. They span 0.07 eV, or 14% of the largest."}, "with_the_guest_on_the_face_of_the_other_material": {"form": "added, 1.5 Å beyond the outermost plane of the face of SiC", "r²SCAN": {"guest_to_neighbours_A": {"C": [2.27], "Si": [2.38, 2.38, 2.38]}, "largest_move_of_the_host_A": 0.13, "guest_Bader_charge_e": 0.17, "guest_Hirshfeld_moment_muB": 0.06, "change_in_work_function_eV": -0.97}, "PBEsol": {"guest_Hirshfeld_moment_muB": 0.03}, "RPBE": {"guest_Hirshfeld_moment_muB": 0.07}, "at_this_coverage": {"r²SCAN": {"J_m2": 0.12, "percent_of_the_clean_work": 2.7}}}, "notes_on_the_results": {"doubts": ["In r²SCAN, PBEsol and RPBE, on the faces, the cell without the guest is magnetic, and the guest can change its moments.", "The clean Rh parts more easily within itself, so this isn't where the joint would break, and its own atoms may also gain by staying on the other face."]}}, "structure": {"about": "The lowest form at the interface, relaxed in r²SCAN, in Å, from the guest outwards. The interface is normal to z.", "cell": [[8.062, 4.654, 0.0], [-8.062, 4.654, 0.0], [0.0, 0.0, 25.422]], "atoms": "Si 0.00 0.00 0.00; Rh 1.35 0.78 -1.92; Rh -1.35 0.78 -1.92; Rh 0.00 -1.55 -1.93; Rh -1.27 -2.16 0.33; Rh -1.24 2.18 0.33; Rh 2.51 -0.01 0.33; Rh 1.36 -2.36 0.29; Rh 1.36 2.36 0.29; Rh -2.72 0.00 0.29; C 0.00 0.00 3.14; Si -0.92 1.58 2.57; Si 1.83 0.00 2.57; Si -0.91 -1.59 2.57; Rh -0.01 3.11 -1.90; Rh 2.70 -1.55 -1.90; Rh -2.69 -1.56 -1.90; Si 1.77 3.05 2.53; Si -3.53 0.00 2.53; Si 1.76 -3.06 2.52; Rh 0.01 1.55 -4.09; Rh -1.35 -0.77 -4.09; Rh 1.34 -0.78 -4.09; C 0.00 3.10 3.23; C -2.69 1.55 3.23; C 2.69 1.55 3.23; C -2.69 -1.56 3.23; C 2.69 -1.56 3.23; C 0.00 -3.11 3.23; Rh 4.04 0.76 -1.84; Rh -4.05 0.77 -1.87; Rh 4.04 -2.30 0.30; Rh 4.05 2.30 0.31; Si 0.00 -0.01 5.06; Rh 2.71 1.56 -4.08; Rh -2.71 1.56 -4.08; Rh 0.00 -3.13 -4.08; Si 4.45 1.60 2.53; Si 4.45 -1.61 2.53; Rh -5.37 0.00 0.45; Rh 5.37 0.00 0.49; Rh -1.36 3.87 -4.06; Rh 4.03 -0.76 -4.06; Rh -4.03 -0.78 -4.07; Rh 5.38 -1.54 -1.84; Rh -5.37 -1.54 -1.87; Si 0.00 3.10 5.10; Si -2.69 1.54 5.10; Si 2.69 1.55 5.10; Si -2.69 -1.55 5.10; Si 2.69 -1.56 5.10; Si 0.00 -3.11 5.10; C 0.89 1.54 5.70; C -1.78 0.00 5.70; C 0.89 -1.55 5.70; C 5.38 0.00 3.06; C -5.37 0.00 3.08; Rh 0.00 0.00 -6.26; C -1.80 3.11 5.69; C 3.60 0.00 5.69; C -1.80 -3.12 5.69; Rh 1.34 2.32 -6.27; Rh -1.35 2.33 -6.26; Rh 2.69 0.00 -6.26; Rh -2.69 0.00 -6.27; Rh -1.35 -2.33 -6.26; Rh 1.34 -2.33 -6.27; Rh -5.37 1.55 -4.07; Rh 5.39 1.54 -4.06; Rh 6.70 0.78 -1.84; Rh -6.71 0.76 -1.87; Si 5.38 -0.01 5.04; Si -5.37 -0.01 5.04; C -4.48 1.53 5.70; C -4.48 -1.54 5.70; Si 7.22 -0.01 2.53; Si 0.89 1.54 7.59; Si -1.78 -0.01 7.59; Si 0.89 -1.55 7.59; Rh -4.03 2.32 -6.26; Rh 0.00 4.65 -6.26; Rh 4.03 2.33 -6.26; Rh -6.72 -0.78 -4.07; Rh 8.03 -0.01 0.30; Rh 5.37 0.00 -6.26; Rh -5.37 0.00 -6.26; Si -1.80 3.11 7.58; Si 3.59 -0.01 7.58; Si -1.80 -3.12 7.58; C -0.90 1.56 8.20; C 1.81 -0.01 8.20; C -0.90 -1.57 8.20; Rh -1.34 0.77 -8.46; Rh 1.35 0.77 -8.46; Rh 0.00 -1.56 -8.46; C 1.78 3.09 8.20; C -3.57 -0.01 8.20; Si -4.48 1.54 7.59; C 1.79 -3.10 8.20; Si -4.48 -1.55 7.59; Rh 0.00 3.10 -8.43; Rh -2.69 -1.56 -8.43; Rh 2.69 -1.56 -8.43; C -7.15 -0.01 5.70; Rh 2.69 3.10 -8.46; Rh -4.03 0.77 -8.46; Rh -2.69 3.10 -8.46; Rh 4.03 0.77 -8.46; C 4.47 1.56 8.20; C 4.47 -1.57 8.20; Si -0.89 1.54 10.10; Si 1.79 -0.01 10.10; Si -0.89 -1.55 10.10; Si -7.16 -0.01 7.59; C 0.00 -0.01 10.59; Si 1.79 3.10 10.10; Si -3.59 -0.01 10.10; Si 1.80 -3.11 10.10; Rh 0.00 1.56 -10.63; Rh -1.35 -0.79 -10.63; Rh 1.36 -0.78 -10.63; Rh 6.72 0.77 -8.46; Rh -6.72 0.77 -8.46; C 7.18 -0.01 8.20; Rh -2.69 1.55 -10.69; Rh 2.69 1.55 -10.69; Rh 0.00 -3.11 -10.69; Si 4.48 1.54 10.10; Si 4.48 -1.55 10.10; C -2.69 1.55 10.73; C 2.69 1.55 10.73; C 0.00 -3.11 10.73; C 0.00 3.10 10.74; C -2.69 -1.56 10.74; C 2.69 -1.56 10.74; Rh 1.33 3.86 -10.62; Rh -4.02 -0.78 -10.62; Rh -1.33 3.87 -10.63; Rh 2.68 -3.09 -10.63; Rh 4.02 -0.79 -10.63; Rh -2.69 -3.09 -10.63; C -5.37 -0.01 10.59; C 5.38 -0.01 10.59; Si 7.16 -0.01 10.10; Rh 0.00 -0.01 12.65; Rh -1.35 2.31 12.58; Rh 2.68 0.01 12.58; Rh -1.33 -2.33 12.58; Rh 1.36 2.32 12.58; Rh -2.70 0.01 12.58; Rh 1.34 -2.35 12.58; Rh -4.02 2.32 12.58; Rh 4.03 2.31 12.58; Rh -0.01 -4.65 12.58; Rh -5.37 -0.01 12.65; Rh 5.38 -0.01 12.65"}, "notes_on_the_results": {"doubts": ["In PBEsol, at the interface, there's no value. Another form or spin state lies over 0.05 eV below r²SCAN's lowest there, in that method."]}, "run_times": ["relaxations with the learned potential PET-MAD, which propose the guest's sites, 3 runs (108 to 156 atoms): 160 to 287 s each on 16 vCPUs (AMD EPYC).", "r²SCAN relaxation, 11 runs (108 to 157 atoms): 100 to 531 s each on 8 vCPUs (AMD EPYC, Intel Xeon).", "r²SCAN single point, with a search for lower electronic states, in the DFT code, 4 runs (108 to 156 atoms): 33 to 193 s each on one H200.", "PBEsol stresses of the perfect crystal, for its lattice, in the DFT code (1 atoms): 6 s on 16 vCPUs (AMD EPYC).", "PBEsol single point, with a search for lower electronic states, in the DFT code (108 atoms): 140 s on 16 vCPUs (AMD EPYC).", "PBEsol single point, with a search for lower electronic states, in the DFT code, 5 runs (108 to 156 atoms): 21 to 56 s each on one H200.", "RPBE stresses of the perfect crystal, for its lattice, in the DFT code (1 atoms): 5 s on 16 vCPUs (AMD EPYC).", "RPBE single point, with a search for lower electronic states, in the DFT code (108 atoms): 196 s on 16 vCPUs (AMD EPYC).", "RPBE single point, with a search for lower electronic states, in the DFT code, 5 runs (108 to 156 atoms): 19 to 50 s each on one H200.", "r²SCAN single point, with a search for lower electronic states, in the DFT code, 5 runs (156 atoms): 564 to 1,013 s each on 16 vCPUs (AMD EPYC).", "r²SCAN relaxation, 3 runs (156 atoms): 27 to 37 s each on one H200.", "r²SCAN relaxation, 3 runs (156 to 157 atoms): 860 to 3,458 s each on 16 vCPUs (AMD EPYC 9755, Intel Xeon).", "r²SCAN single point, with a search for lower electronic states, in the DFT code (157 atoms): 1,749 s on 32 vCPUs (AMD EPYC 9755).", "PBEsol single point, with a search for lower electronic states, in the DFT code (157 atoms): 836 s on 32 vCPUs (AMD EPYC 9755).", "RPBE single point, with a search for lower electronic states, in the DFT code (157 atoms): 2,093 s on 32 vCPUs (Intel Xeon)."]}